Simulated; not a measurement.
{"formula": "CHCuN7", "space_group": "P2_12_12_1", "property": "effective masses", "method": {"name": "r²SCAN+rVV10 without spin–orbit coupling or phonons, as the bare bands' conductivity masses, averaged over each edge's carriers at 300 K", "program": "The DFT code and BoltzTraP2 26.3.1"}, "notes": ["A carrier's mass is the harmonic mean over directions.", "The distance to the next band is the least at one k-point, among the states within 0.1 eV of the edge.", "The moments are held in their order, which a real crystal may have lost at 300 K. Another order, even of nearly the same energy, can halve or double a heavy mass.", "Values are capped at 50 mₑ. A heavier mass is only rough, and the interpolation's noise can make it far too light.", "Coordinates of k are in the reciprocal axes of the conventional cell.", "The remaining notes are on the crystal's structure and ground state.", "r²SCAN makes azides too stable beside N₂. So an azide can seem stable though the real one would release energy by giving off N₂.", "Without a U, the gap in r²SCAN+rVV10 of a compound with moments on an open d shell can be several times too narrow.", "r²SCAN+rVV10 can choose the wrong magnetic order, or give one to a crystal that really has none."], "caution": "Some of these results are doubtful; see the notes after them.", "structure": {"cell": {"a": 6.688, "b": 7.361, "c": 9.545}, "sites": [["Cu", "4a", 0.0879, 0.2349, 0.4825], ["C", "4a", 0.1748, 0.9979, 0.7392], ["N", "4a", 0.0063, 1.0046, 0.2307], ["N", "4a", 0.0733, 0.9041, 0.1292], ["N", "4a", 0.1628, 0.0678, 0.3018], ["N", "4a", 0.169, 0.6071, 0.9712], ["N", "4a", 0.1776, 0.443, 0.9825], ["N", "4a", 0.1833, 0.2884, 0.9909], ["N", "4a", 0.2273, 0.1013, 0.6314], ["H", "4a", 0.0224, 0.9736, 0.7711]], "relaxed_in": "r²SCAN+rVV10", "starting_structure": "a measured one from the Crystallography Open Database"}, "values": {"electron_mass_mₑ": 7.1, "electron_masses_by_direction_mₑ": {"along b": 2.7, "along a": 19, "along c": "over 50"}, "electron_density_of_states_mass_mₑ": 13, "effective_density_of_conduction_states_at_300_K_per_cm3": 1.2e+21, "conduction_bottom_at": "Γ", "distance_to_the_next_conduction_band_of_its_spin_eV": 0.0, "hole_mass_mₑ": 5.5, "hole_masses_by_direction_mₑ": {"along c": 4.1, "along b": 4.3, "along a": 14}, "hole_density_of_states_mass_mₑ": 5.5, "effective_density_of_valence_states_at_300_K_per_cm3": 3.3e+20, "valence_top_at": "zone-boundary point k = (0, 0.5, 0)", "distance_to_the_next_valence_band_of_its_spin_eV": 0.0}, "ground_state": {"method": "r²SCAN+rVV10", "program": "dft", "energy_above_hull_meV_per_atom": 435, "magnetic_order": "antiferromagnetic"}, "notes_on_the_results": {"notes": ["Electrons, whose edge lies at Γ: 2.74 mₑ along b, 18.9 along a and 120 along c, with a harmonic mean of 7.05. Their density-of-states mass, with all bands and valleys, is 12.9 mₑ. At the edge's own wavevector, the next band of its spin lies 0.03 eV higher. Among the states within 0.1 eV of the edge, that vertical distance falls to zero.", "The gap of these bands, 1.25 eV, is well under HSE06's, 3.16, but HSE06 can overstate the gaps of such compounds, so either may be the nearer."], "on_the_method": {"known_error": "We have no test on magnets or on bands as narrow as its electrons' and holes', whose masses depend strongly on the functional, and whose real carriers often hop as small polarons."}}, "run_times": {"this_property": ["r²SCAN+rVV10 single point with band energies, 6 runs (40 atoms, 90 k-points, spin-polarised): from 44 s (bands at 1 k-point) to 3.7 min (bands at 320 k-points) on 16 vCPUs (AMD EPYC), summing to 15 min.", "BoltzTraP2, band interpolation and Boltzmann transport (40 atoms, 12 bands, 539 irreducible k-points): 7 s on 4 vCPUs (AMD EPYC).", "Together these used 4.0 vCPU-hours."]}}